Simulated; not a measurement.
{"formula": "Cs4Rb2SbAs", "space_group": "P-6m2", "property": "orbital make-up of the electronic states", "method": {"name": "r²SCAN+rVV10, with Löwdin's projections of the states", "program": "our DFT code", "known_error": "In our tests on 61 crystals, our DFT code and VASP agreed within 0.05 eV on a centre and 1 point on a share nine times in ten, but another choice of orbitals often changes a share by 10 to 60% of itself, and typically moves a centre by 0.1 eV, or by 0.3 for an early metal's d and 0.7 for a metal's p."}, "notes": ["Our DFT code projects the states on free atoms' orbitals, made orthogonal by Löwdin's method, and our own script averages over energy, so counts and shares are approximate.", "A shell's centre is the mean energy of the middle 80% of its filled states, over all its element's atoms, and its marks are the means around their 10% and 90% points. Its count includes its share of the bonds, so a formally empty shell has one too.", "Energies are from the valence-band top, and states are counted down to −17 eV. A shell may have gaps between its marks, so its centre is a mean and needn't be a level. Weight in a distant band can pull a mark far out, and the centre too.", "The shares of the highest filled and the lowest empty state are means over any states that are degenerate with them. Those within 0.3 eV can differ, since a flatter band nearby can outweigh that state.", "The empty d shell of Cs isn't projected on, so the other atoms' shares take in part of that weight.", "These states are calculated without spin–orbit coupling, which would split Cs 5p, Rb 4p and Sb 5p."], "caution": "Some of these results are doubtful; see the notes after them.", "structure": {"cell": {"a": 6.219, "c": 11.519}, "sites": [["Cs", "2g", 0, 0, 0.3376], ["Cs", "2h", "1/3", "2/3", 0.1718], ["Rb", "1e", "2/3", "1/3", 0], ["Rb", "1f", "2/3", "1/3", 0.5], ["Sb", "1a", 0, 0, 0], ["As", "1d", "1/3", "2/3", 0.5]], "relaxed_in": "r²SCAN+rVV10", "starting_structure": "a calculated one from the Open Quantum Materials Database"}, "values": {"filled_shells": {"Cs 5p": {"electrons_per_atom": 6.0, "centre_eV": -10.02, "lower_mark_eV": -10.5, "upper_mark_eV": -9.6}, "Rb 4p": {"electrons_per_atom": 6.0, "centre_eV": -12.35, "lower_mark_eV": -12.5, "upper_mark_eV": -12.2}, "Sb 5s": {"electrons_per_atom": 1.8, "centre_eV": -7.28, "lower_mark_eV": -7.6, "upper_mark_eV": -7.2}, "Sb 5p": {"electrons_per_atom": 4.8, "centre_eV": -0.48, "lower_mark_eV": -0.8, "upper_mark_eV": -0.2}, "As 4s": {"electrons_per_atom": 1.8, "centre_eV": -8.37, "lower_mark_eV": -8.9, "upper_mark_eV": -8.3}, "As 4p": {"electrons_per_atom": 4.7, "centre_eV": -0.34, "lower_mark_eV": -0.7, "upper_mark_eV": -0.1}}, "shares_within_0.3_eV_of_the_valence_band_top_percent": {"As 4p": 59, "Sb 5p": 28, "the rest": 13}, "shares_within_0.3_eV_of_the_conduction_band_bottom_percent": {"Sb 5s": 7, "As 4p": 6, "As 4s": 6, "Sb 5p": 6, "the rest": 75}, "shares_of_the_highest_filled_state_percent": {"As 4p": 55, "Sb 5p": 39, "the rest": 7}, "shares_of_the_lowest_empty_state_percent": {"Sb 5s": 9, "As 4s": 8, "the rest": 84}}, "ground_state": {"method": "r²SCAN+rVV10", "program": "our DFT code", "energy_above_hull_meV_per_atom": 16, "magnetic_order": "none"}, "notes_on_the_results": {"notes": ["The highest energy at which Cs 5p holds most of the states is −9.48 eV, and the next band begins 1.00 eV above that. The highest energy at which Rb 4p holds most of the states is −12.18 eV, and the next band begins 1.60 eV above that.", "The rest of the states lies in shells that aren't named, such as most elements' outer s, or in no orbital, as between the atoms. At the conduction-band bottom it is so large that the named shells are a poor description. Most metals' empty p shells aren't projected on, so their neighbours' counts and shares take in part of that weight.", "The remaining notes are on the crystal's structure and ground state.", "In r²SCAN+rVV10, a gap as narrow as this crystal's is often half the real one, or less."]}, "run_times": {"this_property": ["Our DFT code, r²SCAN+rVV10 single point with density of states (8 atoms, 108 k-points, 605-point k-mesh for the density of states): 22 s on 16 vCPUs (AMD EPYC)."]}}